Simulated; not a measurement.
{"formula": "LaZrPd2", "space_group": "P4/mmm", "property": "optical response and colour of a metal", "method": {"name": "r²SCAN", "program": "dft", "known_error": "In our tests on 21 metals, its reflectance near 633 nm missed the measured one by 4 percentage points in the median, but by 19 to 28 in copper, TiN and AuAl₂, and in an earlier test by 38 in VN."}, "notes": ["The spectrum is that of independent particles, without local fields or spin–orbit coupling. The free electrons' damping isn't calculated, but taken as 0.1 eV. The transitions between bands are smeared by 0.1 eV, and their lifetimes, which would smooth peaks and dips, are left out.", "A reflectance is a flat surface's at normal incidence, and the colour is that of its mirror reflection in daylight. They and ε are means over polarisations. The film is free-standing and has that mean ε, and the sunlight is AM1.5G. The sphere is far smaller than the wavelength, and a value for a range is a mean over photon energy.", "r²SCAN misplaces the f levels of La, so the transitions from or to them are unreliable.", "The lowest plasmon is taken as the first energy at which ε₁ rises through zero with an ε₂ under 2, or under 5 if that zero is sharp. The strongest peak of energy loss can lie far higher. Over 8 eV ε₁ often grazes zero, so the plasmon can be many eV wide, and another zero could have counted. Its energy hasn't been tested against measurement."], "values": {"unscreened_plasma_energy_of_free_electrons_eV": 4.93, "least_unscreened_plasma_energy_over_polarisations_eV": 3.86, "polarisation_of_plasmon_and_onset": "across c", "lowest_plasmon_eV": 11.16, "interband_onset_eV": null, "reflectance_percent": {"450 nm": 43, "550 nm": 49, "633 nm": 50, "650 nm": 50}, "permittivity_at_633_nm": {"ε1": -0.91, "ε2": 14}, "interband_ε2": {"0.5 eV": 50, "0.75 eV": 36, "1 eV": 27, "1.25 eV": 19, "1.5 eV": 15, "2 eV": 14, "3 eV": 10, "5 eV": 9.9}, "plasmonic_quality_−ε1/ε2_at_633_nm": 0.06, "colour_CIELAB": {"L*": 75, "a*": 0, "b*": 6, "C*": 6}, "sunlight_absorbed_by_an_opaque_piece_percent": 42, "daylight_through_a_10_nm_film_percent": 32, "width_of_hyperbolic_range_eV": 0.0, "absorption_of_a_small_sphere_in_water_um2_per_um3": {"400 to 700 nm": 20, "700 to 1350 nm": 7.3}, "mean_interband_ε2_from_800_to_2500_nm": 28}, "structure": {"cell": {"a": 3.395, "c": 7.471}, "sites": [["La", "1a", 0, 0, 0], ["Zr", "1b", 0, 0, 0.5], ["Pd", "2h", 0.5, 0.5, 0.3026]], "relaxed_in": "r²SCAN", "starting_structure": "a calculated one from the Alexandria database"}, "ground_state": {"method": "r²SCAN", "program": "dft", "energy_above_hull_meV_per_atom": 84, "magnetic_order": "none"}, "notes_on_the_results": {"notes": ["The free electrons' plasma energy is 4.93 eV (5.4 across c and 3.9 along c). The plasmon is given for light polarised across c, where the crystal conducts best. That polarisation's ε₁ first rises through zero at 1.85 eV, but with an ε₂ of 14 that is too damped to count as a plasmon. The lowest zero that is sharp, or has little loss, is the plasmon at 11.16 eV.", "Up to 8 eV, the mean ε₂ of the transitions between bands has a local peak of 13 at 4.5 eV. For light polarised across c, the ε₂ of the transitions between bands is already over 1 at 0.3 eV, the lowest energy that is looked at, so no onset is given. A clear window, in which it stays under 1 just above the plasmon, is looked for only where the plasmon lies under 5 eV.", "At 633 nm, by axis, ε is 0.61 + 15i across c and −4.0 + 13i along c. Depending on the polarisation, it reflects 48% across c and 54% along c, a contrast of 5 points by the unrounded values.", "The absorption of a small sphere of it in water has no strong, clear peak between 0.5 and 5 eV, but rises to 52 μm² per μm³ by 5 eV. The sphere's plasmon needs ε₁ near −3.5 and a small ε₂.", "From 4.51 eV to 4.93 eV, ε₁ is negative for one polarisation and positive for another, and that is the widest of several such stretches. But to count as hyperbolic it has to be larger in size than ε₂ in both, and no such range is 0.05 eV wide. Within that stretch it comes nearest at 4.65 eV, where ε is −2.2 + 13i across c and 1.8 + 11i along c."]}, "run_times": {"this_property": ["r²SCAN single point with independent-particle optics (4 atoms, 648 k-points, 324-point k-mesh for the optics, 85 bands, k·p interpolation between the k-points): 31 s on 4 vCPUs (AMD EPYC)."]}}